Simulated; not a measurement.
{"formula": "Ba3CrO6", "space_group": "Cmc2_1", "property": "effective masses", "method": {"name": "r²SCAN without spin–orbit coupling or phonons, as the bare bands' conductivity masses, averaged over each edge's carriers at 300 K", "program": "The DFT code and BoltzTraP2 26.3.1"}, "notes": ["A carrier's mass is the harmonic mean over directions.", "The distance to the next band is the least at one k-point, among the states within 0.1 eV of the edge.", "A density-of-states mass gives the effective density of states at 300 K, and can lie under the conductivity mass where a band isn't parabolic.", "Values are capped at 50 mₑ. A heavier mass is only rough, and the interpolation's noise can make it far too light.", "Coordinates of k are in the reciprocal axes of the conventional cell."], "caution": "Some of these results are doubtful; see the notes after them.", "structure": {"cell": {"a": 10.083, "b": 12.743, "c": 6.285}, "sites": [["Ba", "4a", 0, 0.0964, 0], ["Ba", "8b", 0.206, 0.4017, 0.0157], ["Cr", "4a", 0, 0.3142, 0.5646], ["O", "4a", 0, 0.3038, 0.3037], ["O", "4a", 0, 0.4385, 0.6426], ["O", "8b", 0.1315, 0.2579, 0.6694], ["O", "8b", 0.1624, 0.0046, 0.2599]], "relaxed_in": "r²SCAN", "starting_structure": "a calculated one from the Alexandria database"}, "values": {"electron_mass_mₑ": 19, "electron_masses_by_direction_mₑ": {"along b": 15, "along a": 18, "along c": 28}, "electron_density_of_states_mass_mₑ": 16, "effective_density_of_conduction_states_at_300_K_per_cm3": 1.6e+21, "conduction_bottom_at": "near k = (0, 0, 0.22)", "distance_to_the_next_conduction_band_eV": 0.0, "hole_mass_mₑ": 3.3, "hole_masses_by_direction_mₑ": {"along c": 1.1, "along b": "over 50", "along a": "over 50"}, "hole_density_of_states_mass_mₑ": 8.9, "effective_density_of_valence_states_at_300_K_per_cm3": 6.7e+20, "valence_top_at": "zone-boundary point k = (0, 1, 0)", "distance_to_the_next_valence_band_eV": 0.21}, "ground_state": {"method": "r²SCAN", "program": "dft", "energy_above_hull_meV_per_atom": 18, "magnetic_order": "none"}, "notes_on_the_results": {"notes": ["Holes, whose edge lies at the zone-boundary point k = (0, 1, 0): 1.10 mₑ along c, 960 along b and 1400 along a, with a harmonic mean of 3.28. Their density-of-states mass, with all bands and valleys, is 8.91 mₑ. At the edge's own wavevector, the next band lies 0.37 eV lower. Among the states within 0.1 eV of the edge, that vertical distance falls to about 0.21 eV.", "The gap of these bands, 0.94 eV, is well under HSE06's with spin–orbit coupling, 1.86, but HSE06 can overstate the gaps of such compounds, so either may be the nearer.", "The remaining notes are on the crystal's structure and ground state.", "At its size, the gap in r²SCAN is typically 20 to 40% too narrow, by our tests, and can be under half the real one."], "on_the_method": {"known_error": "We have no test on bands as narrow as its electrons' and holes', whose masses depend strongly on the functional, and whose real carriers often hop as small polarons."}}, "run_times": {"this_property": ["r²SCAN single point with band energies, 4 runs (20 atoms, 54 k-points): from 18 s (bands at 33 k-points) to 53 s (bands at 320 k-points) on 16 vCPUs (AMD EPYC), summing to 2.3 min.", "r²SCAN single point with band energies, 2 runs (20 atoms, 54 k-points): 22 s (bands at 1 k-point) and 24 s (bands at 4 k-points) on 4 vCPUs (AMD EPYC).", "BoltzTraP2, band interpolation and Boltzmann transport (20 atoms, 8 bands, 160 irreducible k-points): 6 s on 4 vCPUs (AMD EPYC).", "Together these used 41 vCPU-minutes."]}}